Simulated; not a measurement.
{"property": "binding energies and charge levels of a defect pair", "host": "bulk 2H-WSe₂", "formula": "WSe2", "space_group": "P6_3/mmc", "defect": "Cl on a site of Se next to O on a site of Se", "symbol": "Cl_Se–O_Se", "method": "The defects' values and the gaps are calculated by DFT, and not measured. The main ones are the hybrid HSE06's, with r²SCAN's beside them where those were obtained. The program is the DFT code, a plane-wave PAW code, at 420 eV, with one mean-value k-point in each supercell. In every functional the cell is held at the measured lattice, and the host's sites and the distances between them are r²SCAN's. At each charge r²SCAN relaxed many starts in the small cell (sites, bonds made or broken, spins and random moves), and the best of those in the main cell. HSE06 then relaxed the best few at the charges that might be stable, with further starts where a carrier might settle on one atom. Charged cells have Kumagai and Oba's correction (Phys. Rev. B 89, 195205), by our own code, with the static permittivity. Band edges are the perfect crystal's in the same functional, a hybrid's from a coarse mesh plus r²SCAN's change to a fine one, and they aren't shifted to the measured gap. As a check of the size, r²SCAN's lowest structures were relaxed again in the large cell. There is no spin–orbit coupling, dispersion term or vibrational energy. Each run's spin is collinear and fixed. Open shells with no net spin were tried only on dangling bonds in a covalent crystal, or where some moments had turned over by themselves. Holes on separate anions were mostly tried only with parallel spins, so their net spin is undecided.", "known_error": "Against 60 measured levels of pairs, most of them in Si and none a deep one in an oxide, this method's HSE06 missed by 0.09 eV on average and by at most 0.42, so close levels or spins may be in the wrong order, and 14 of the 60 came out metastable or at or beyond a band's edge. Against 18 measured binding energies HSE06 missed by 0.21 eV on average and by at most 0.74, nearly always binding too strongly. Other functionals' values weren't checked against measurements. Levels in wide-gap oxides and nitrides are probably less sure, since they move with the share of exact exchange. The large cell moved about 95% of r²SCAN's levels and bindings by 0.09 eV or less, though it tends to move a layered host's further. Searching 61 defects again, with three times the random moves, found a lower state in HSE06 for 5 of them, by 0.2 to 0.5 eV, and at 7 of 183 stable charges.", "definitions": "The two parts are nearest neighbours of their kinds of site, and an interstitial lies beside its partner or on an atom beside it. A binding energy is the separate parts' energy less the pair's, so it's positive where they attract. At a fixed charge the parts share it in the cheapest way that their counted states allow, which may leave a hole (h⁺) or an electron (e⁻) to the crystal. At a given Fermi level each has its own stable charge, and electrons come and go at that level. A neutral defect is the lowest of its neutral state and its charged ones with their carriers given to the crystal, at the band's edge or self-trapped. Each charge has the lowest sites, shape and spin that were found for it, so a level may join states on unlike sites. Levels are thermodynamic. Stable charges, structures and unlabelled values are HSE06's. A level at or just beyond an edge is of a localised state, and may lie inside the real gap, above all where HSE06's is too narrow. Another functional's values are for the same charges, from its own valence band, and may lie outside its own gap. They're left out where no such state was obtained in it, or its lowest isn't counted. A state isn't counted if a carrier has over 30% of its weight spread on the far half of the atoms, so shallow, hydrogen-like levels are missing, and such a donor or acceptor shows as charged across the gap. Nor is one in which the host breaks down at an extreme charge, by joining its anions with more holes than the parts bring or by further atoms leaving their sites, though most that have a milder charge's shape do count, as do most pairs with v_O at +2. Such states weren't searched in full. A state's energy is its cell's less the perfect cell's, with its electrons exchanged at the valence band's top and no reservoir for its atoms. Its nearest atoms are in Å from its middle. An atom's moment is the spin in its share of the cell, which can be a neighbour's dangling bond's. A small v is a vacancy.", "notes_with_values_in_HSE06_unless_they_name_another_method": [], "band_gap_eV": {"HSE06": 1.45, "r2SCAN": 1.1}, "binding_energies": {"at_fixed_charge": [{"reaction": "Cl_Se(+1) + O_Se(0) → Cl_Se–O_Se(+1)", "binding_eV": {"HSE06": 0.11, "r2SCAN": 0.12, "r2SCAN_in_the_large_cell": 0.13}}, {"reaction": "Cl_Se(0) + O_Se(0) → Cl_Se–O_Se(0)", "binding_eV": {"HSE06": 0.21}}], "by_fermi_level_in_HSE06": [{"fermi_level": "the valence band's top", "reaction": "Cl_Se(+1) + O_Se(0) → Cl_Se–O_Se(+1)", "binding_eV": {"HSE06": 0.11}}, {"fermi_level": "mid-gap", "reaction": "Cl_Se(+1) + O_Se(0) → Cl_Se–O_Se(+1)", "binding_eV": {"HSE06": 0.11}}, {"fermi_level": "the conduction band's bottom", "reaction": "Cl_Se(0) + O_Se(0) → Cl_Se–O_Se(0)", "binding_eV": {"HSE06": 0.21}}], "between_neutral_defects_in_HSE06": {"binding_eV": {"HSE06": 0.21}, "with_their_carriers_in_the_crystal": []}}, "stable_charges_in_HSE06": [1, 0], "charge_transition_levels": [{"transition": "(+1/0)", "above_valence_band_eV": {"HSE06": 1.15, "r2SCAN": 0.96, "r2SCAN_in_the_large_cell": 0.99}, "below_conduction_band_in_HSE06_eV": 0.29}], "parts_alone": {"Cl_Se": {"stable_charges_in_HSE06": [1, 0], "charge_transition_levels": [{"transition": "(+1/0)", "above_valence_band_eV": {"HSE06": 1.25}, "below_conduction_band_in_HSE06_eV": 0.2}], "levels_at_or_just_beyond_an_edge_in_HSE06": [{"transition": "(0/-1)", "above_valence_band_eV": {"HSE06": 1.5}, "below_conduction_band_in_HSE06_eV": -0.05}]}, "O_Se": {"stable_charges_in_HSE06": [0], "charge_transition_levels": []}}, "states": [{"method": "HSE06", "charge": 1, "stable_for_fermi_levels_eV": [0.0, 1.15], "net_spin_μB": 0, "structure": "One Cl lies on a 3-fold site of Se, with 3 W at 2.47 Å and 1 O at 2.68 Å. One O lies 0.73 Å from a 3-fold site of Se, with 3 W at 2.05 Å. Those two atoms are 2.68 Å apart.", "energy_eV": {"HSE06": 9294.977}, "of_which_Kumagai_Oba_correction_eV": 0.008, "nearest_atoms": ["Cl 0.00 0.00 1.34", "O 0.00 0.00 -1.34", "W -1.56 -0.90 -0.35", "W 1.56 -0.90 -0.35", "W 0.00 1.80 -0.36", "Se 1.62 2.84 1.26", "Se 3.27 -0.02 1.26", "Se -3.27 -0.02 1.26", "Se -1.65 -2.82 1.26", "Se -1.62 2.84 1.26", "Se 1.65 -2.82 1.26", "Se 3.20 -0.02 -2.05", "Se 1.58 2.78 -2.05", "Se -3.20 -0.02 -2.04", "Se -1.62 -2.76 -2.04", "Se 1.62 -2.77 -2.04", "Se -1.59 2.78 -2.04"], "next_state_found": {"method": "HSE06", "higher_by_eV": {"HSE06": 0.09}, "net_spin_μB": 0, "structure": "One O lies 0.68 Å from a 3-fold site of Se, with 3 W at 2.06 Å. One Cl lies on a 3-fold site of Se, with 3 W at 2.45 Å. Those two atoms are 4.39 Å apart."}}, {"method": "HSE06", "charge": 0, "stable_for_fermi_levels_eV": [1.15, 1.45], "net_spin_μB": 1, "structure": "One Cl lies on a 3-fold site of Se, with 3 W at 2.48 to 2.80 Å, 1 O at 2.80 Å and 2 Se at 3.14 to 3.15 Å. One O lies 0.75 Å from a 3-fold site of Se, with 3 W at 2.01 to 2.06 Å. Those two atoms are 2.80 Å apart. Its largest moments, in μB, are 0.62 on W, 0.12 on W, 0.11 on W and 0.10 on Cl.", "energy_eV": {"HSE06": 9296.13}, "of_which_Kumagai_Oba_correction_eV": 0, "nearest_atoms": ["Cl 0.00 -0.10 1.39", "O 0.00 0.10 -1.39", "W -0.01 1.92 -0.54", "W -1.55 -0.83 -0.40", "W 1.55 -0.83 -0.40", "Se -1.65 -2.77 1.20", "Se 1.66 -2.77 1.19", "Se 3.19 0.05 -2.11", "Se -3.19 0.05 -2.11", "Se 3.27 0.06 1.19", "Se -3.27 0.06 1.19", "Se -1.61 -2.68 -2.11", "Se 1.61 -2.69 -2.11", "Se 1.62 2.88 -2.17", "Se -1.63 2.89 -2.17", "Se 1.59 2.89 1.15", "Se -1.60 2.90 1.15", "Se 1.63 -0.88 4.35", "Se -1.65 -0.88 4.36"], "next_state_found": {"method": "HSE06", "higher_by_eV": {"HSE06": 0.18}, "net_spin_μB": 1, "structure": "One Cl lies on a 3-fold site of Se, with 3 W at 2.49 to 2.54 Å and 3 Se at 3.17 to 3.19 Å. One O lies 0.69 Å from a 3-fold site of Se, with 3 W at 2.05 to 2.06 Å. Those two atoms are 3.28 Å apart. Its largest moments, in μB, are 0.56 on W and 0.27 on W."}}, {"method": "HSE06", "charge": -1, "stable_for_fermi_levels_eV": null, "net_spin_μB": 0, "structure": "One Cl lies on a 3-fold site of Se, with 3 W at 2.49 to 2.75 Å, 1 O at 2.80 Å and 2 Se at 3.15 to 3.20 Å. One O lies 0.75 Å from a 3-fold site of Se, with 3 W at 2.02 to 2.07 Å. Those two atoms are 2.80 Å apart.", "energy_eV": {"HSE06": 9297.746}, "of_which_Kumagai_Oba_correction_eV": 0.244}, {"method": "HSE06", "charge": -2, "stable_for_fermi_levels_eV": null, "net_spin_μB": 1, "structure": "One O lies 0.75 Å from a 3-fold site of Se, with 3 W at 2.04 to 2.09 Å. One Cl lies 0.40 Å from a 3-fold site of Se, with 3 W at 2.51 to 3.09 Å and 3 Se at 3.12 to 3.22 Å. Those two atoms are 3.59 Å apart. Its largest moments, in μB, are 0.64 on W.", "energy_eV": {"HSE06": 9299.675}, "of_which_Kumagai_Oba_correction_eV": 0.753}, {"method": "HSE06", "charge": -3, "stable_for_fermi_levels_eV": null, "net_spin_μB": 0, "structure": "One O lies 0.41 Å from a 3-fold site of Se, with 3 W at 2.03 to 2.09 Å. One Cl lies 0.65 Å from a 3-fold site of Se, with 3 W at 2.54 to 3.19 Å and 4 Se at 3.08 to 3.17 Å. Those two atoms are 3.52 Å apart. Of the host's other atoms, these have drawn together: W–W from 3.28 to 2.60 Å.", "energy_eV": {"HSE06": 9301.64}, "of_which_Kumagai_Oba_correction_eV": 1.443}], "search": {"charges_tried": [-5, -4, -3, -2, -1, 0, 1, 2, 3], "r2SCAN_relaxations_in_the_small_cell": 357, "r2SCAN_relaxations_in_the_main_cell": 46, "HSE06_relaxations": 16}, "host_crystal": {"lattice": "measured (Schutte et al., Journal of Solid State Chemistry, 1987, doi:10.1016/0022-4596(87)90057-0), with the atoms relaxed in r²SCAN", "primitive_cell_Å": ["3.2820 0.0000 0.0000", "-1.6410 2.8423 0.0000", "0.0000 0.0000 12.9600"], "atoms_Å": ["W 0.0000 1.8949 3.2400", "W 1.6410 0.9474 9.7200", "Se 0.0000 1.8949 8.0526", "Se 1.6410 0.9474 4.9074", "Se 1.6410 0.9474 1.5726", "Se 0.0000 1.8949 11.3874"], "static_permittivity_in_r2SCAN_xx_yy_zz": [14.7, 14.7, 6.8], "supercells": {"small": {"atoms": 72, "nearest_image_Å": 11.4}, "main": {"atoms": 120, "nearest_image_Å": 13.1, "matrix": [[0, -4, 0], [1, 0, 1], [-5, -3, 0]], "k_point": [0.23, 0.27, 0.25]}, "large": {"atoms": 240, "nearest_image_Å": 18.3}}}, "run_times": ["search of many r²SCAN relaxations, four at a time, in the small cell, 12 runs (72 atoms): 1,135 to 3,621 s each on 16 vCPUs (AMD EPYC, Intel Xeon).", "r²SCAN relaxation, in the main cell, 53 runs: 88 to 735 s each on 8 vCPUs (AMD EPYC, Intel Xeon).", "HSE06 band edges, in the primitive cell (6 atoms): 15 s on 32 vCPUs (AMD EPYC).", "r²SCAN band edges, in the primitive cell, 2 runs (6 atoms): 6 to 10 s each on 32 vCPUs (AMD EPYC).", "HSE06 relaxation, in the main cell, 17 runs: 8 to 36 s each on one H100.", "r²SCAN relaxation, in the large cell, 4 runs: 6 to 17 s each on one H100."]}